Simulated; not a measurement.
{"formula": "SeF", "space_group": "P1", "property": "relaxed structure and formation energy", "method": {"name": "r²SCAN+rVV10", "program": "dft", "known_error": "On crystals of molecules or chains in our tests, it missed measured formation enthalpies by 0.07 eV per atom and volumes by 3% on average; but in 131 F-rich crystals, r²SCAN+rVV10, mostly without a U, made every volume smaller than the measured one, by 6% on average. Its competing phases and elements may have used any of our builds. Put on one zero, their energies agreed within 0.13 meV per atom in nine of ten, but about one magnetic run in fifty ended in another state."}, "notes": ["DFT took every step of the relaxation. No distortion of lower symmetry was looked for, except any that an order of spins or orbitals brings, so the crystal may be unstable against one.", "The hull is built from a list of measured and predicted phases of these elements, in the same method. Most of those were relaxed by a learned potential and then loosely by DFT, which in a few left the potential's cell as it was.", "A label such as Se1 counts that element's sites, in the structure's order.", "The formation energy is relative to trigonal Se and F₂ molecules.", "The gap of a halide in r²SCAN+rVV10 is typically 25 to 35% too narrow, by our tests."], "caution": "Some of these results are doubtful; see the notes after them.", "values": {"formation_energy_eV_per_atom": -1.097, "energy_above_hull_meV_per_atom": 50, "cohesive_energy_eV_per_atom": 2.89, "band_gap_eV": 1.33, "gap_is_direct": false, "least_direct_gap_eV": 1.63, "density_g_per_cm3": 3.88, "volume_Å3_per_atom": 20.99, "magnetic_order": "none", "dimensions_of_bonding": 1, "is_polar": true, "nearest_neighbours_Å": {"Se–F": 1.7, "Se–Se": 2.33}, "neighbours": {"Se1, Se3 and Se4": "2 Se at 2.33 to 2.36 Å (100 to 104° apart)", "Se2": "4 F at 1.70 to 1.83 Å", "F1, F2, F3 and F4": "1 Se at 1.70 to 1.83 Å"}, "lowest_mixture_of_other_formulas": [{"formula": "SeF4", "space_group": "P2_12_12_1", "share_of_atoms": 0.625, "formation_energy_eV_per_atom": -1.834, "structure_is_from": "the Materials Project"}, {"formula": "Se", "share_of_atoms": 0.375}], "energy_above_that_mixture_meV_per_atom": 50}, "structure": {"cell": {"a": 4.829, "b": 4.787, "c": 7.828, "alpha": 83.24, "beta": 105.32, "gamma": 105.54}, "sites": [["Se", "1a", 0, 0, 0], ["Se", "1a", 0.0265, 0.775, 0.4117], ["Se", "1a", 0.4498, 0.3636, 0.0474], ["Se", "1a", 0.6541, 0.2483, 0.8352], ["F", "1a", 0.1602, 0.5999, 0.6083], ["F", "1a", 0.2546, 0.6158, 0.3177], ["F", "1a", 0.3149, 0.0753, 0.4343], ["F", "1a", 0.8713, 0.9621, 0.5348]], "relaxed_in": "r²SCAN+rVV10", "before_relaxation": {"source": "a calculated one from the Alexandria database", "space_group": "P1", "cell": {"a": 4.96, "b": 5.366, "c": 8.272, "alpha": 90.07, "beta": 97.65, "gamma": 112.46}, "sites": [["Se", "1a", 0, 0, 0], ["Se", "1a", 0.0188, 0.8132, 0.3797], ["Se", "1a", 0.4819, 0.3546, 0.0248], ["Se", "1a", 0.7049, 0.1922, 0.8413], ["F", "1a", 0.1064, 0.6466, 0.5482], ["F", "1a", 0.2413, 0.6804, 0.2677], ["F", "1a", 0.3316, 0.1123, 0.4157], ["F", "1a", 0.8523, 0.9658, 0.5134]]}}, "notes_on_the_results": {"notes": ["The crystal's relaxation moved far from the starting structure.", "The strongest bonds, judged by their lengths, form chains and separate SeF₄ groups, and the shortest contact between those is F–F at 2.71 Å. That joins two of one kind of part, and not parts of different kinds.", "Started from a learned potential's guess instead, DFT relaxes the crystal into another form, which isn't clearly lower.", "Another structure of this formula, one from Alexandria in space group P1 too but with its atoms arranged differently, lies 17 meV per atom below the crystal. That structure has a formation energy of −1.113 eV per atom and 20.4 Å³ per atom, and is listed with 8 atoms in its primitive cell. On its own mesh of k-points, that structure's gap is 2.0 eV in r²SCAN+rVV10.", "No moments survive from a start with parallel spins.", "The band gap is indirect, from a point near k = (0.33, 0.4, 0.15) to the zone-boundary point k = (0.5, 0, −0.5). The least direct gap lies at the zone-boundary point k = (0.5, 0, −0.5). Here k is in the reciprocal axes of the conventional cell."]}, "run_times": {"relaxation_and_ground_state": ["The learned potential PET-MAD, first guess at the structure, which DFT may not use (8 atoms): 14 s on 4 vCPUs (Intel Xeon).", "r²SCAN+rVV10 single point, 2 runs (8 atoms, spin-polarised): 21 s (48 k-points) and 43 s (60 k-points) on 4 vCPUs (Intel Xeon).", "r²SCAN+rVV10 relaxation, 5 runs (8 atoms): from 11 s (240 k-points, 5 steps) to 40 s (60 k-points, 14 steps) on 16 vCPUs, summing to 98 s.", "r²SCAN+rVV10 relaxation (8 atoms, 32 k-points, 9 steps): 18 s on 4 vCPUs (Intel Xeon).", "r²SCAN+rVV10 single point with band energies (8 atoms, 75 k-points, bands at 225 k-points): 12 s on 16 vCPUs (Intel Xeon).", "r²SCAN+rVV10 single point with band energies (8 atoms, 75 k-points, bands at 52 k-points): 25 s on 4 vCPUs (Intel Xeon).", "Together these used 37 vCPU-minutes."]}}